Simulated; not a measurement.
{"formula": "Sr3Ir4Ga4", "space_group": "I-43m", "property": "optical response and colour of a metal", "method": {"name": "r²SCAN", "program": "dft", "known_error": "In our tests on 21 metals, its reflectance near 633 nm missed the measured one by 4 percentage points in the median, but by 19 to 28 in copper, TiN and AuAl₂, and in an earlier test by 38 in VN."}, "notes": ["The spectrum is that of independent particles, without local fields or spin–orbit coupling. The free electrons' damping isn't calculated, but taken as 0.1 eV. The transitions between bands are smeared by 0.1 eV, and their lifetimes, which would smooth peaks and dips, are left out.", "A reflectance is a flat surface's at normal incidence, and the colour is that of its mirror reflection in daylight. They and ε are means over polarisations. The film is free-standing and has that mean ε, and the sunlight is AM1.5G. The sphere is far smaller than the wavelength, and a value for a range is a mean over photon energy. The dip is the lowest clear local minimum from 390 to 750 nm, and its place is only rough.", "The lowest plasmon is taken as the first energy at which ε₁ rises through zero with an ε₂ under 2, or under 5 if that zero is sharp. The strongest peak of energy loss can lie far higher. Over 8 eV ε₁ often grazes zero, so the plasmon can be many eV wide, and another zero could have counted. Its energy hasn't been tested against measurement."], "values": {"unscreened_plasma_energy_of_free_electrons_eV": 2.44, "lowest_plasmon_eV": 12.93, "interband_onset_eV": null, "reflectance_percent": {"450 nm": 37, "550 nm": 44, "633 nm": 46, "650 nm": 48}, "permittivity_at_633_nm": {"ε1": -1.7, "ε2": 10}, "dip_in_reflectance": {"wavelength_nm": 410, "reflectance_percent": 23}, "interband_ε2": {"0.5 eV": 73, "0.75 eV": 43, "1 eV": 38, "1.25 eV": 24, "1.5 eV": 17, "2 eV": 9.8, "3 eV": 4.7, "5 eV": 7.1}, "plasmonic_quality_−ε1/ε2_at_633_nm": 0.17, "colour_CIELAB": {"L*": 73, "a*": -8, "b*": 8, "C*": 12}, "sunlight_absorbed_by_an_opaque_piece_percent": 45, "daylight_through_a_10_nm_film_percent": 37, "absorption_of_a_small_sphere_in_water_um2_per_um3": {"400 to 700 nm": 26, "700 to 1350 nm": 7.3}, "mean_interband_ε2_from_800_to_2500_nm": 35}, "structure": {"cell": {"a": 7.75}, "sites": [["Sr", "6b", 0, 0.5, 0.5], ["Ir", "8c", 0.1279, 0.1279, 0.1279], ["Ga", "8c", 0.3086, 0.3086, 0.3086]], "relaxed_in": "r²SCAN", "starting_structure": "a calculated one from the Materials Project"}, "ground_state": {"method": "r²SCAN", "program": "dft", "energy_above_hull_meV_per_atom": 6, "magnetic_order": "none"}, "notes_on_the_results": {"notes": ["The mean ε₁ first rises through zero at 2.07 eV, but with an ε₂ of 9.8 that is too damped to count as a plasmon. The lowest zero that is sharp, or has little loss, is the plasmon at 12.93 eV.", "Up to 8 eV, the mean ε₂ of the transitions between bands has local peaks of 13 at 2.3 eV and 10 at 3.4 eV. It is already over 1 at 0.3 eV, the lowest energy that is looked at, so no onset is given. A clear window, in which it stays under 1 just above the plasmon, is looked for only where the plasmon lies under 5 eV.", "Between 0.5 and 5 eV, a small sphere of it in water absorbs with its most prominent peak at 2.73 eV, where its cross-section for each volume is 42 μm² per μm³ and ε is −1.1 + 6.0i. By 5 eV that cross-section has risen further, to 60. The sphere's plasmon needs ε₁ near −3.5 and a small ε₂."]}, "run_times": {"this_property": ["r²SCAN single point with independent-particle optics (11 atoms, 7×7×7 k-mesh, 102 empty bands): 12 min on 4 vCPUs (AMD EPYC)."]}}